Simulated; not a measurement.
{"formula": "SrSnSe2", "space_group": "Pmc2_1", "property": "relaxed structure and formation energy", "method": {"name": "r²SCAN+rVV10", "program": "dft"}, "notes": ["DFT took every step of the relaxation. No distortion of lower symmetry was looked for, except any that an order of spins or orbitals brings, so the crystal may be unstable against one.", "The values with spin–orbit coupling rest on a further run, with no atom moved. All the others leave it out.", "The hull is built from a list of measured and predicted phases of these elements, in the same method. Most of those were relaxed by a learned potential and then loosely by DFT, which in a few left the potential's cell as it was.", "A label such as Se1 counts that element's sites, in the structure's order.", "The formation energy is relative to fcc Sr (ferromagnetic in r²SCAN+rVV10, unlike the real metal; the moments lower that metal by about 8 meV per Sr atom), grey Sn and trigonal Se."], "caution": "Some of these results are doubtful; see the notes after them.", "values": {"formation_energy_eV_per_atom": -1.416, "energy_above_hull_meV_per_atom": 17, "cohesive_energy_eV_per_atom": 4.12, "band_gap_eV": 0.52, "gap_is_direct": false, "least_direct_gap_eV": 0.64, "density_g_per_cm3": 5.44, "volume_Å3_per_atom": 27.81, "magnetic_order": "none", "formation_energy_with_spin_orbit_eV_per_atom": -1.412, "band_gap_with_spin_orbit_eV": 0.51, "least_direct_gap_with_spin_orbit_eV": 0.6, "dimensions_of_bonding": 3, "is_polar": true, "nearest_neighbours_Å": {"Sn–Se": 2.61, "Sr–Se": 3.11}, "neighbours": {"Sr": "7 Se at 3.11 to 3.56 Å", "Sn": "5 Se (1 at 2.61, 2 at 2.81 and 2 at 3.35 Å) [1 more Se at 3.65 Å]", "Se1": "4 Sn (2 at 2.81 and 2 at 3.35 Å, the nearest two 103° apart) and 3 Sr (1 at 3.24, 1 at 3.30 and 1 at 3.56 Å)", "Se2": "1 Sn at 2.61 Å and 4 Sr (2 at 3.11 and 2 at 3.12 Å)"}, "shortest_distances_of_other_pairs_Å": {"Sr–Sn": 3.59}, "lowest_mixture_of_other_formulas": [{"formula": "SnSe", "space_group": "Pnma", "share_of_atoms": 0.5, "formation_energy_eV_per_atom": -0.478, "structure_is_from": "the Materials Project"}, {"formula": "SrSe", "space_group": "Fm-3m", "share_of_atoms": 0.5, "formation_energy_eV_per_atom": -2.388, "structure_is_from": "the Materials Project"}], "energy_above_that_mixture_meV_per_atom": 17}, "structure": {"cell": {"a": 4.403, "b": 4.271, "c": 11.829}, "sites": [["Sr", "2a", 0, 0.2095, 0], ["Sn", "2b", 0.5, 0.3501, 0.2345], ["Se", "2a", 0, 0.241, 0.7266], ["Se", "2b", 0.5, 0.2902, 0.4545]], "relaxed_in": "r²SCAN+rVV10", "before_relaxation": {"source": "a calculated one from the Open Quantum Materials Database", "space_group": "Pmc2_1", "cell": {"a": 4.409, "b": 4.329, "c": 11.973}, "sites": [["Sr", "2a", 0, 0.1842, 0], ["Sn", "2b", 0.5, 0.3632, 0.2403], ["Se", "2a", 0, 0.2188, 0.7318], ["Se", "2b", 0.5, 0.3149, 0.4625]]}}, "notes_on_the_results": {"notes": ["With a gap as narrow as this crystal's, r²SCAN+rVV10 can put the wrong valley lowest, as it does in Ge.", "Through its 7 Se, Sr shares faces with 2 Sr, edges with 2 Sr and 6 Sn, and corners with 8 Sr and 4 Sn. Through its 5 Se, Sn shares edges with 6 Sr and 4 Sn, and corners with 4 Sr and 4 Sn (Sn–Se–Sn 169°).", "Started from a learned potential's guess instead, DFT relaxes the crystal into another form, which isn't clearly lower.", "Another structure of this formula, one from Alexandria in space group Cm, lies 2 meV per atom above the crystal, which counts as a tie, and its volume is about 6% larger.", "No moments survive from a start with parallel spins.", "The band gap is indirect, from the zone-boundary point k = (0.5, 0, 0) to the zone-boundary point k = (0, 0.5, 0). The least direct gap lies at the zone-boundary point k = (0, 0.5, 0). Here k is in the reciprocal axes of the conventional cell.", "At its size, the gap in r²SCAN+rVV10 is typically 20 to 40% too narrow, by our tests, and can be under half the real one."], "on_the_method": {"known_error": "On compounds with a large volume per atom in our tests, it missed measured formation enthalpies by 0.06 eV per atom and volumes by 1.7% on average. Its competing phases and elements may have used any of our builds. Put on one zero, their energies agreed within 0.13 meV per atom in nine of ten, but about one magnetic run in fifty ended in another state."}}, "run_times": {"relaxation_and_ground_state": ["The learned potential PET-MAD, first guess at the structure, which DFT may not use (8 atoms): 17 s on 4 vCPUs (AMD EPYC).", "r²SCAN+rVV10 single point, 5 runs (8 atoms): from 12 s (60 k-points) to 17 s (196 k-points) on 4 vCPUs (AMD EPYC), summing to 76 s.", "r²SCAN+rVV10 relaxation, 4 runs (8 atoms): from 12 s (50 k-points, 2 steps) to 23 s (50 k-points, 6 steps) on 4 vCPUs (AMD EPYC), summing to 70 s.", "r²SCAN+rVV10 relaxation (8 atoms, 100 k-points, 5 steps): 12 s on 16 vCPUs (AMD EPYC).", "r²SCAN+rVV10 single point with band energies (8 atoms, 100 k-points, bands at 132 k-points): 15 s on 16 vCPUs (AMD EPYC).", "r²SCAN+rVV10 single point with band energies, 2 runs (8 atoms, 100 k-points): 12 s (bands at 7 k-points) and 19 s (bands at 16 k-points) on 4 vCPUs (AMD EPYC).", "r²SCAN+rVV10+SOC single point with band energies (8 atoms, 60 k-points, bands at 10 k-points): 14 s on 16 vCPUs (AMD EPYC).", "Together these used 24 vCPU-minutes."]}}